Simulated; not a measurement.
{"formula": "BiNi2FeO6", "space_group": "R3", "property": "relaxed structure and formation energy", "method": {"name": "r²SCAN+U (U = 2.4 eV on Ni and 2.5 eV on Fe)", "program": "dft", "known_error": "On oxides and halides with a U in our tests, it missed measured formation enthalpies by 0.03 eV per atom and volumes by 1% on average. Its competing phases and elements may have used one too. Put on one zero, their energies agreed within 0.13 meV per atom in nine of ten, but about one magnetic run in fifty ended in another state."}, "notes": ["A learned potential took the relaxation's first steps, and DFT finished it. No distortion of lower symmetry was looked for, except any that an order of spins or orbitals brings, so the crystal may be unstable against one.", "The values with spin–orbit coupling rest on a further run, with no atom moved and the spins started along c. All the others leave it out. In our tests on four compounds of Pb, formation energies lay 0.12 eV per atom below measured enthalpies on average without the coupling, and 0.03 below with it.", "The hull is built from a list of measured and predicted phases of these elements, in the same method. Most of those were relaxed by a learned potential and then loosely by DFT, which in a few left the potential's cell as it was.", "The energies of the metals with a U, and of O₂, F₂ and Cl₂, each have a shift that is fitted to measured formation enthalpies.", "A label such as Ni1 counts that element's sites, in the structure's order.", "The formation energy is relative to rhombohedral Bi, Ni's fitted energy, Fe's fitted energy and O₂'s fitted energy.", "Our list of phases has no other structure of this formula, so none was compared.", "A non-collinear magnetic order, of which none was calculated, may be lower.", "In our tests on oxides, the gap in r²SCAN with a U missed measured ones by 0.5 eV on average, and was about as often too wide as too narrow.", "r²SCAN+U can choose the wrong magnetic order, or give one to a crystal that really has none."], "values": {"formation_energy_eV_per_atom": -1.268, "energy_above_hull_meV_per_atom": 26, "band_gap_eV": 0.93, "gap_is_direct": false, "least_direct_gap_eV": 1.01, "density_g_per_cm3": 7.23, "volume_Å3_per_atom": 10.98, "magnetic_order": "ferrimagnetic", "kind_of_order_is_decided_in_this_method": true, "net_moment_μB_per_formula_unit": 5.0, "formation_energy_with_spin_orbit_eV_per_atom": -1.221, "band_gap_with_spin_orbit_eV": 0.94, "dimensions_of_bonding": 3, "is_polar": true, "nearest_neighbours_Å": {"Fe–O": 1.97, "Ni–O": 2.02, "Bi–O": 2.08}, "neighbours": {"Bi": "6 O (3 at 2.08 and 3 at 2.18 Å) [BiO₆ octahedron, angles 79 to 103°]", "Ni1": "6 O (3 at 2.02 and 3 at 2.13 Å) [NiO₆ octahedron, angles 81 to 101°]", "Ni2": "6 O (3 at 2.04 and 3 at 2.10 Å) [NiO₆ octahedron, angles 79 to 101°]", "Fe": "6 O (3 at 1.97 and 3 at 2.13 Å) [FeO₆ octahedron, angles 77 to 104°]", "O1": "1 Fe at 1.97 Å, 2 Ni at 2.04 and 2.13 Å and 1 Bi at 2.18 Å", "O2": "2 Ni at 2.02 and 2.10 Å, 1 Bi at 2.08 Å and 1 Fe at 2.13 Å"}, "shortest_distances_of_other_pairs_Å": {"Bi–Ni": 2.88, "Ni–Fe": 2.91, "Bi–Fe": 3.79, "Ni–Ni": 3.81}, "lowest_mixture_of_other_formulas": [{"formula": "NiFe2O4", "space_group": "Imma", "share_of_atoms": 0.35, "formation_energy_eV_per_atom": -1.598, "structure_is_from": "the Materials Project"}, {"formula": "Ni7O8", "space_group": "Fm-3m", "share_of_atoms": 0.321, "formation_energy_eV_per_atom": -1.166, "structure_is_from": "our own calculations"}, {"formula": "BiO2", "space_group": "C2/c", "share_of_atoms": 0.3, "formation_energy_eV_per_atom": -1.199, "structure_is_from": "the Materials Project"}, {"formula": "O2", "share_of_atoms": 0.029}], "energy_above_that_mixture_meV_per_atom": 26}, "structure": {"cell": {"a": 5.206, "c": 14.03}, "sites": [["Bi", "3a", 0, 0, 0], ["Ni", "3a", 0, 0, 0.2051], ["Ni", "3a", 0, 0, 0.7048], ["Fe", "3a", 0, 0, 0.4975], ["O", "9b", 0.0031, 0.693, 0.1052], ["O", "9b", 0.043, 0.367, 0.2698]], "relaxed_in": "r²SCAN+U (U = 2.4 eV on Ni and 2.5 eV on Fe)", "before_relaxation": {"source": "a calculated one from the Alexandria database", "space_group": "R3", "cell": {"a": 5.275, "c": 14.172}, "sites": [["Bi", "3a", 0, 0, 0], ["Ni", "3a", 0, 0, 0.205], ["Ni", "3a", 0, 0, 0.7054], ["Fe", "3a", 0, 0, 0.4986], ["O", "9b", 0.0044, 0.6937, 0.105], ["O", "9b", 0.0448, 0.369, 0.2683]]}}, "notes_on_the_results": {"notes": ["Through its 6 O, Bi shares a face with 1 Ni, edges with 3 Ni, and corners with 3 Ni and 6 Fe. Through its 6 O, Ni1 shares a face with 1 Bi, edges with 3 Fe, and corners with 3 Bi and 6 Ni (Ni–O–Ni 132 to 135°). Through its 6 O, Ni2 shares a face with 1 Fe, edges with 3 Bi, and corners with 6 Ni (Ni–O–Ni 132 to 135°) and 3 Fe. Through its 6 O, Fe shares a face with 1 Ni, edges with 3 Ni, and corners with 6 Bi and 3 Ni.", "Occupations of the d shells' natural orbitals, out of 1 for each spin, with U = 2.5 eV on Fe and 2.4 eV on Ni: Ni1, majority 1.00 × 3, 0.99 × 2 and minority 0.99 × 3, 0.15 × 2; Ni2, majority 0.99 × 5 and minority 0.99 × 3, 0.16 × 2; Fe, majority 1.00 × 3, 0.99 × 2 and minority 0.25 × 2, 0.09 × 3.", "The band gap is indirect, from a point near k = (0, 0, 0.59) to Γ. At their nearest, the two edges' k-points lie 0.26 Å⁻¹ apart. Both edges of the gap belong to the majority spin. The least direct gap within one spin lies at a point near k = (0, 0, 0.1). Here k is in the reciprocal axes of the conventional cell."]}, "run_times": {"relaxation_and_ground_state": ["The learned potential PET-OMat, first guess at the structure, which DFT may not use (10 atoms): 8 s on 4 vCPUs (AMD EPYC).", "r²SCAN+U single point, 10 runs (10 atoms): from 13 s (98 k-points, spin-polarised) to 34 s (7×7×7 k-mesh, spin-polarised) on 4 vCPUs (AMD EPYC), summing to 3.0 min.", "r²SCAN+U single point, 15 runs (spin-polarised): from 10 s (20 atoms, 98 k-points, light settings) to 34 s (20 atoms, 100 k-points, light settings) on 16 vCPUs, summing to 4.6 min.", "r²SCAN+U search for the lowest filling of the orbitals (10 atoms, 25 k-points, spin-polarised, light settings): 23 s on 4 vCPUs (AMD EPYC).", "r²SCAN+U relaxation, 4 runs (spin-polarised): from 15 s (20 atoms, 98 k-points, 2 steps) to 34 s (10 atoms, 196 k-points, 6 steps) on 16 vCPUs, summing to 86 s.", "r²SCAN+U single point with band energies, 3 runs (10 atoms, 392 k-points, spin-polarised): from 10 s (bands at 7 k-points) to 24 s (bands at 174 k-points) on 16 vCPUs (AMD EPYC), summing to 45 s.", "r²SCAN+U single point with band energies (10 atoms, 5×5×5 k-mesh, bands at 16 k-points, spin-polarised): 20 s on 4 vCPUs (AMD EPYC).", "r²SCAN+U+SOC single point with band energies (10 atoms, 5×5×5 k-mesh, bands at 16 k-points): 36 s on 16 vCPUs (AMD EPYC).", "Together these used 2.2 vCPU-hours."]}}